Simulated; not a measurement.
{"formula": "SrCaHf2O6", "space_group": "Imm2", "property": "spin–orbit splittings at the band edges", "method": {"name": "r²SCAN with spin–orbit coupling", "program": "dft", "known_error": "In our tests on 11 semiconductors with no atom heavier than tellurium, r²SCAN's split-off energies were typically 5% under the measured ones (in Carrier and Wei, arXiv:cond-mat/0403409), while its gaps are usually too narrow, and its spin splittings have had only one test against measurement (Sakano et al., arXiv:1205.3005)."}, "notes": ["The bands, and so the gap, were made self-consistent with spin–orbit coupling, with no atom moved.", "The remaining notes are on the crystal's structure and ground state.", "The gap in r²SCAN is typically 20 to 30% too narrow, by our tests."], "caution": "Some of these results are doubtful; see the notes after them.", "values": {"r²SCAN_gap_without_the_coupling_eV": 4.7, "r²SCAN_gap_with_the_coupling_eV": 4.65, "valence_top_at": "Γ", "conduction_bottom_at": "Γ", "valence_spin_splitting_meV": 0, "valence_spin_splitting_coefficient_α_eV_Å": 0.06, "conduction_spin_splitting_meV": 0, "conduction_spin_splitting_coefficient_α_eV_Å": 0.15}, "structure": {"cell": {"a": 5.761, "b": 8.043, "c": 5.729}, "sites": [["Sr", "2a", 0, 0, 0], ["Ca", "2b", 0, 0.5, 0.0335], ["Hf", "4d", 0, 0.2501, 0.5109], ["O", "2a", 0, 0, 0.4262], ["O", "2b", 0, 0.5, 0.618], ["O", "8e", 0.2414, 0.303, 0.2502]], "relaxed_in": "r²SCAN", "starting_structure": "a calculated one, made by putting other elements into a structure from the Materials Project or the Crystallography Open Database and relaxing it with the learned potential PET-OMat"}, "ground_state": {"method": "r²SCAN", "program": "dft", "energy_above_hull_meV_per_atom": 20, "magnetic_order": "none"}, "notes_on_the_results": {"notes": ["Without the coupling, the valence edge at Γ has three levels within 223 meV. With it, the second pair of levels there lies 117 meV lower than the first, and the third 271 meV lower. The closest fit to one threefold level has a split-off energy of 133 meV. That doesn't count as a value, since without the coupling another level lies only 54 meV beyond them, and may be among those pairs.", "Without the coupling, the conduction edge isn't a threefold level that lies clear of the other bands, so it gets no split-off energy.", "Spins at the valence edge: the band's two branches lie within 1 meV of each other. Near Γ they part by 2αk, with a linear coefficient α of 0.06 eV Å along [1 0 0] and next to nothing across it. The spins keep mostly to one axis, along [0 1 0]. Their component along it makes up 100% of their squared length, with each direction of k weighted by its splitting squared. Rashba's pattern makes up 52% of the spins' squared length, with the same weights.", "Spins at the conduction edge: the band's two branches lie within 1 meV of each other. Near Γ they part by 2αk, with a linear coefficient α of 0.15 eV Å along [1 0 0] and next to nothing across it. The spins keep mostly to one axis, along [0 1 0]. Their component along it makes up 95% of their squared length, with each direction of k weighted by its splitting squared. Rashba's pattern makes up 29% of the spins' squared length, with the same weights."]}, "run_times": {"this_property": ["r²SCAN+SOC single point with band energies (10 atoms, 4×4×4 k-mesh, with a search for the band edges over many further k-points): 25 s on 16 vCPUs (AMD EPYC)."]}}